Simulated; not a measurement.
{"material": "amorphous SiO₂/largely crystalline HfO₂ with an oxide layer of 75% W and 25% Ge", "family": "dipole layers between amorphous silica and largely crystalline hafnia", "design": {"dopant": "W", "codopant": "Ge", "share": 25}, "added_cations_1e14_per_cm2": {"Ge": 1.81, "W": 5.44}, "method": "Learned potentials made this structure. NEP89 quenched the two films, and PET-MAD relaxed them, and then, with every mass set to 25 u, melted the middle of the stack at 5000 K, held it at 3200 K for 4.5 ps, cooled it to 1400 K in 9 ps and then to 100 K, and relaxed it. r²SCAN at 500 eV (PAW, Γ point, dipole correction) then relaxed it for up to 12 steps, towards 0.12 eV/Å. Atoms tagged 0 stayed where the potentials put them, and those tagged 2 moved as one body. The undoped stacks' and crystalline oxides' values were calculated beforehand in the DFT code, with the same PAW files. A threshold shift is the vacuum step of a blank, which is the same stack with a layer of HfO₂, less this stack's.", "check_against_measurements": "This method missed its check: for six elements, differences between mean shifts were 0.32 V off, where 0.25 was allowed and predicting no change gives 0.44. That supports a large change's direction, and not its size. The other quantities are unchecked. No measured shift was compared for Ge. No measured shift was compared for W.", "limits": "There is no silicon channel, gate metal or fixed charge, and the layer was put at the interface by hand. The potentials have no explicit long-range electrostatics. PET-MAD's energies favour large dipoles more than r²SCAN's do, so it probably exaggerates differences between layers. The slab's free faces can set its gap. The melt's height is fixed by an assumed volume for each oxide, which the added thickness mostly repeats.", "note": "This is one small glass. Its step scatters from glass to glass by 0.6 to 1.2 V, depending on the layer, so only the mean of many is a prediction. A state's shares are as the DFT code divides it among the atoms, and another division would give other shares.", "zero_of_the_shifts": "The blank only adds HfO₂ to HfO₂, which should shift nothing, yet its vacuum step lies 0.26 ± 0.05 V from that of the stack with no layer, for an unknown cause. So the zero of these shifts is unsure by about that much, and those from the blank were mostly more negative than the measured ones.", "threshold_shift_of_all_cells_V": {"mean": -0.291, "standard_error": 0.09, "cells": 120, "mean_from_the_stack_with_no_layer": -0.028}, "r2SCAN": {"vacuum_step_hafnia_less_silica_eV": -0.756, "slab_gap_eV": 2.51, "highest_filled_state_shares": {"O": 0.95, "Si": 0.0, "Hf": 0.05, "W": 0.0, "Ge": 0.0}, "lowest_empty_state_shares": {"O": 0.38, "Si": 0.0, "Hf": 0.03, "W": 0.59, "Ge": 0.0}, "threshold_shift_V": -0.212, "largest_force_left_eV_per_angstrom": 0.196, "dopants": {"Ge": {"effective_coordination_number": 4.47, "oxygen_bond_angstrom": 1.787, "share_of_its_oxygens_on_Si": 0.5, "share_of_its_oxygens_on_Hf": 0.12}, "W": {"effective_coordination_number": 4.24, "oxygen_bond_angstrom": 1.812, "share_of_its_oxygens_on_Si": 0.08, "share_of_its_oxygens_on_Hf": 0.56}}, "Si_O_Si_bridges": 44, "oxygens_on_one_Si": 8, "O_O_bonds": 0}, "structure_from_the_learned_potentials": {"cell_angstrom": [10.5, 10.5, 31.0], "elements": "O O O Si O O Si O O Si Si Si O O Si Si O Si O Si O Si Si Si O O Si O Si O O O Si Si O O Si O O Si O O Si O O O O O O O O O O Si O Si Si O O Si O O O O O O O O Si O O O O Hf Hf O O O O O O O O Hf Hf O O Hf O O O Hf O O O O Hf Hf O O O O Hf O Hf O O O Hf O Hf Hf O O O O O Hf Hf Hf O O O Hf Hf O O Hf O Hf O O O Hf O Hf O O O O Hf O Hf O O O O O O O W O O O O O O O O O W Ge O O W O W O O O Ge W W O", "tags": "011011110011110001000010000011011101011110111101000011001110011110001010212112212221211212111111112222111222212212111221122122111222221121122211111111111111111111111111111111", "positions_angstrom": [[9.99, 1.163, 5.684], [6.436, 1.414, 10.955], [3.641, 1.488, 10.441], [6.334, 0.602, 7.474], [10.123, 8.408, 9.682], [7.463, 5.775, 12.817], [6.514, 4.567, 13.251], [2.22, 0.117, 11.965], [8.33, 4.993, 8.176], [7.31, 4.896, 9.44], [10.326, 1.852, 9.572], [4.161, 8.816, 9.984], [8.558, 10.12, 11.038], [0.261, 2.954, 10.644], [10.016, 8.405, 8.064], [2.273, 7.023, 7.294], [2.165, 5.665, 6.396], [7.05, 6.883, 11.733], [5.89, 4.426, 8.76], [10.462, 2.546, 6.473], [2.137, 4.033, 8.465], [7.879, 7.685, 6.25], [3.828, 4.629, 12.157], [8.198, 4.75, 6.559], [9.816, 9.944, 7.563], [5.176, 10.099, 6.922], [4.969, 8.501, 7.144], [7.59, 0.715, 6.455], [3.821, 2.163, 14.022], [6.767, 6.228, 10.261], [8.616, 7.689, 7.688], [3.258, 3.652, 13.365], [9.995, 4.315, 11.06], [9.501, 8.791, 11.138], [2.608, 6.528, 8.819], [8.442, 4.343, 10.533], [9.007, 10.452, 6.238], [3.637, 6.03, 13.05], [3.043, 4.719, 10.794], [7.652, 0.646, 10.188], [8.339, 3.008, 15.649], [3.49, 7.952, 6.699], [4.068, 7.558, 12.496], [8.391, 7.737, 11.625], [8.731, 1.721, 9.713], [4.963, 9.837, 11.004], [8.546, 9.016, 5.487], [7.544, 5.204, 17.182], [6.987, 0.029, 8.838], [0.841, 7.789, 7.343], [8.214, 6.169, 5.716], [1.482, 3.083, 6.112], [3.629, 7.622, 10.945], [4.928, 0.952, 11.341], [6.249, 7.796, 6.406], [5.566, 3.624, 7.361], [2.025, 5.197, 9.612], [5.705, 7.588, 12.416], [0.895, 0.677, 9.82], [2.477, 4.132, 6.88], [10.492, 2.224, 8.056], [5.682, 5.034, 14.55], [4.736, 1.454, 12.884], [2.88, 9.667, 9.472], [5.4, 4.302, 12.034], [5.664, 2.043, 7.674], [4.088, 3.887, 6.733], [4.992, 8.235, 8.732], [2.367, 0.413, 10.394], [6.736, 4.058, 6.312], [0.544, 5.397, 10.33], [9.41, 3.754, 6.129], [3.588, 0.303, 23.5], [3.367, 3.588, 21.216], [2.175, 5.56, 23.984], [4.563, 4.952, 17.087], [10.116, 9.49, 21.706], [8.796, 2.062, 25.464], [8.798, 9.057, 25.465], [8.105, 3.429, 19.689], [1.06, 0.311, 23.699], [6.311, 3.812, 23.7], [0.738, 9.061, 25.511], [6.193, 2.621, 20.315], [10.092, 0.31, 25.091], [4.951, 8.102, 21.287], [9.251, 10.31, 19.417], [2.176, 9.06, 23.985], [8.321, 8.876, 17.071], [8.797, 5.562, 25.466], [7.175, 9.176, 21.93], [9.137, 3.686, 21.428], [7.812, 1.144, 17.474], [7.55, 2.157, 21.896], [7.507, 5.477, 21.919], [3.111, 3.29, 19.214], [6.79, 7.142, 21.13], [3.798, 5.012, 15.142], [8.84, 7.305, 23.507], [3.546, 9.058, 25.458], [8.84, 0.306, 23.508], [0.738, 2.061, 25.512], [8.494, 0.254, 21.274], [0.723, 8.17, 17.622], [3.96, 2.842, 17.508], [6.312, 0.313, 23.699], [3.587, 3.807, 23.501], [1.059, 3.81, 23.696], [4.84, 7.31, 25.086], [10.225, 5.274, 21.424], [7.428, 9.061, 23.992], [2.174, 2.061, 23.984], [8.515, 7.532, 20.309], [5.986, 2.06, 25.513], [10.188, 4.963, 15.348], [4.614, 1.7, 21.247], [2.386, 9.242, 21.901], [4.839, 0.309, 25.085], [10.092, 3.81, 25.09], [7.903, 3.184, 17.624], [10.014, 1.748, 21.276], [1.061, 7.31, 23.698], [6.313, 7.312, 23.701], [5.169, 10.231, 21.405], [4.84, 3.81, 25.085], [5.986, 5.56, 25.513], [6.091, 6.501, 19.318], [10.048, 7.303, 21.458], [1.659, 0.276, 19.364], [7.426, 2.061, 23.991], [3.545, 2.058, 25.455], [3.547, 5.562, 25.456], [0.74, 5.559, 25.511], [10.092, 7.309, 25.09], [3.199, 6.981, 18.992], [2.999, 7.382, 21.093], [3.589, 7.306, 23.5], [4.003, 9.792, 19.78], [5.204, 4.199, 20.898], [8.837, 3.809, 23.508], [7.427, 5.561, 23.993], [5.986, 9.062, 25.512], [1.122, 0.337, 21.306], [2.667, 5.5, 21.759], [2.417, 3.863, 16.241], [2.586, 1.243, 14.342], [9.965, 4.233, 12.7], [5.804, 7.41, 16.658], [1.118, 5.554, 17.696], [5.947, 3.085, 18.269], [9.02, 10.324, 17.635], [7.487, 3.296, 13.322], [0.421, 2.561, 15.244], [9.398, 1.482, 13.426], [10.47, 0.392, 16.725], [4.512, 2.791, 15.348], [2.102, 2.037, 21.89], [0.933, 9.909, 14.64], [3.104, 8.514, 13.373], [2.764, 6.626, 15.885], [2.118, 7.178, 17.543], [1.592, 9.468, 13.1], [1.139, 7.518, 20.429], [0.226, 8.782, 12.204], [3.135, 10.417, 18.316], [2.4, 1.247, 16.961], [6.01, 6.019, 17.605], [3.126, 8.984, 17.261], [6.63, 0.47, 20.259], [10.026, 3.326, 17.755], [1.27, 0.941, 15.539], [9.232, 3.047, 14.05], [0.587, 4.162, 16.592], [4.577, 0.978, 18.006]]}, "structure_after_r2SCAN": {"cell_angstrom": [10.5, 10.5, 31.0], "elements": "O O O Si O O Si O O Si Si Si O O Si Si O Si O Si O Si Si Si O O Si O Si O O O Si Si O O Si O O Si O O Si O O O O O O O O O O Si O Si Si O O Si O O O O O O O O Si O O O O Hf Hf O O O O O O O O Hf Hf O O Hf O O O Hf O O O O Hf Hf O O O O Hf O Hf O O O Hf O Hf Hf O O O O O Hf Hf Hf O O O Hf Hf O O Hf O Hf O O O Hf O Hf O O O O Hf O Hf O O O O O O O W O O O O O O O O O W Ge O O W O W O O O Ge W W O", "tags": "011011110011110001000010000011011101011110111101000011001110011110001010212112212221211212111111112222111222212212111221122122111222221121122211111111111111111111111111111111", "positions_angstrom": [[9.99, 1.163, 5.684], [6.47, 1.305, 10.973], [3.68, 1.338, 10.44], [6.334, 0.602, 7.474], [10.116, 8.342, 9.673], [7.436, 5.605, 12.838], [6.529, 4.347, 13.219], [2.213, -0.054, 11.944], [8.33, 4.993, 8.176], [7.31, 4.896, 9.44], [10.38, 1.804, 9.566], [4.162, 8.684, 10.017], [8.506, 9.949, 11.032], [0.327, 2.942, 10.583], [10.016, 8.405, 8.064], [2.273, 7.023, 7.294], [2.165, 5.665, 6.396], [7.064, 6.766, 11.801], [5.89, 4.426, 8.76], [10.462, 2.546, 6.473], [2.137, 4.033, 8.465], [7.879, 7.685, 6.25], [3.857, 4.437, 12.108], [8.198, 4.75, 6.559], [9.816, 9.944, 7.563], [5.176, 10.099, 6.922], [4.969, 8.501, 7.144], [7.59, 0.715, 6.455], [3.79, 1.892, 13.94], [6.754, 6.184, 10.301], [8.616, 7.689, 7.688], [3.258, 3.398, 13.262], [10.013, 4.265, 11.036], [9.491, 8.654, 11.145], [2.608, 6.528, 8.819], [8.459, 4.301, 10.498], [9.007, 10.452, 6.238], [3.695, 5.813, 13.032], [3.062, 4.635, 10.762], [7.688, 0.553, 10.203], [8.379, 2.356, 15.473], [3.49, 7.952, 6.699], [4.099, 7.362, 12.514], [8.431, 7.574, 11.682], [8.806, 1.607, 9.786], [5.003, 9.686, 11.006], [8.546, 9.016, 5.487], [7.665, 4.58, 17.083], [6.987, 0.029, 8.838], [0.841, 7.789, 7.343], [8.214, 6.169, 5.716], [1.482, 3.083, 6.112], [3.708, 7.443, 10.95], [4.976, 0.79, 11.318], [6.249, 7.796, 6.406], [5.566, 3.624, 7.361], [2.036, 5.184, 9.616], [5.729, 7.468, 12.494], [0.958, 0.637, 9.775], [2.477, 4.132, 6.88], [10.492, 2.224, 8.056], [5.686, 4.714, 14.544], [4.769, 1.209, 12.866], [2.864, 9.508, 9.512], [5.426, 4.097, 11.985], [5.664, 2.043, 7.674], [4.088, 3.887, 6.733], [4.992, 8.235, 8.732], [2.387, 0.289, 10.393], [6.736, 4.058, 6.312], [0.56, 5.385, 10.342], [9.41, 3.754, 6.129], [3.54, -0.678, 23.325], [3.385, 2.665, 21.098], [2.127, 4.578, 23.81], [4.516, 4.514, 16.99], [10.053, 8.527, 21.482], [8.748, 1.08, 25.289], [8.75, 8.076, 25.29], [8.045, 2.426, 19.499], [1.012, -0.671, 23.524], [6.263, 2.83, 23.525], [0.69, 8.079, 25.336], [6.101, 1.565, 19.955], [10.044, -0.672, 24.917], [4.868, 7.213, 21.121], [9.165, 9.398, 19.18], [2.128, 8.078, 23.81], [8.6, 8.398, 16.474], [8.749, 4.58, 25.292], [7.134, 8.213, 21.773], [9.024, 2.718, 21.254], [7.818, 0.469, 17.338], [7.452, 1.171, 21.691], [7.438, 4.515, 21.754], [2.99, 2.755, 19.105], [6.72, 6.21, 21.026], [3.77, 4.657, 15.087], [8.792, 6.323, 23.332], [3.498, 8.076, 25.283], [8.792, -0.676, 23.334], [0.69, 1.079, 25.338], [8.437, -0.715, 21.064], [0.732, 7.92, 17.565], [3.917, 2.408, 17.436], [6.264, -0.669, 23.524], [3.539, 2.826, 23.326], [1.011, 2.828, 23.522], [4.792, 6.328, 24.911], [10.134, 4.291, 21.274], [7.38, 8.079, 23.817], [2.126, 1.079, 23.809], [8.428, 6.558, 20.153], [5.938, 1.079, 25.338], [10.039, 4.5, 15.199], [4.577, 0.749, 21.116], [2.314, 8.292, 21.707], [4.791, -0.673, 24.91], [10.044, 2.828, 24.916], [7.906, 2.531, 17.443], [9.945, 0.783, 21.125], [1.013, 6.328, 23.524], [6.265, 6.33, 23.526], [5.129, 9.308, 21.313], [4.792, 2.828, 24.911], [5.938, 4.578, 25.339], [6.001, 5.596, 19.241], [9.966, 6.316, 21.294], [1.66, -0.402, 19.237], [7.378, 1.08, 23.816], [3.497, 1.076, 25.28], [3.499, 4.58, 25.281], [0.692, 4.577, 25.336], [10.044, 6.328, 24.916], [3.134, 6.469, 18.792], [2.92, 6.456, 20.927], [3.541, 6.324, 23.325], [4.004, 9.039, 19.608], [5.234, 3.15, 20.698], [8.789, 2.827, 23.334], [7.379, 4.579, 23.818], [5.938, 8.081, 25.338], [1.051, -0.579, 21.182], [2.664, 4.564, 21.607], [2.358, 3.52, 16.206], [2.57, 0.958, 14.256], [9.978, 4.11, 12.659], [6.031, 6.889, 16.746], [0.937, 5.298, 17.464], [5.951, 2.587, 17.979], [9.124, 9.724, 17.406], [7.541, 3.106, 13.246], [0.46, 2.215, 15.149], [9.583, 1.34, 13.097], [10.553, 0.136, 16.755], [4.459, 2.488, 15.275], [2.072, 1.088, 21.723], [0.944, 9.618, 14.621], [3.097, 8.308, 13.347], [2.724, 6.272, 15.739], [2.074, 6.849, 17.386], [1.606, 9.271, 13.063], [1.063, 6.5, 20.268], [0.236, 8.62, 12.173], [3.184, 9.902, 18.28], [2.556, 0.786, 16.875], [6.1, 5.363, 17.489], [3.193, 8.554, 17.092], [6.567, -0.537, 20.08], [10.03, 2.917, 17.657], [1.317, 0.623, 15.516], [9.281, 2.784, 13.932], [0.513, 3.801, 16.481], [4.589, 0.611, 18.273]]}, "run_times": ["melt and quench of 2 cells with the learned potential PET-MAD, 64 runs (174 atoms): 2,269 to 6,109 s each on 4 vCPUs (AMD EPYC, Intel Xeon).", "r²SCAN relaxation, 127 runs (174 atoms): 127 to 1,361 s each on 16 vCPUs (AMD EPYC, Intel Xeon).", "HSE06 single point, 4 runs (174 atoms): 421 to 807 s each on 16 vCPUs (AMD EPYC, Intel Xeon)."]}